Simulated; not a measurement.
{"formula": "Na5CuO2(CO3)", "space_group": "Pmm2", "property": "band gap", "method": {"name": "HSE06, without phonons or spin–orbit coupling, but for the values that name the coupling", "program": "dft", "known_error": "In our tests on 80 compounds of Cu or Ag, HSE06 missed the measured gap by 0.35 eV on average, and was usually too narrow."}, "notes": ["Coordinates of k are in the reciprocal axes of the conventional cell.", "The remaining notes are on the crystal's structure and ground state.", "r²SCAN binds monovalent Cu in oxides too weakly against divalent Cu and the metal, by about 0.1 eV for each Cu atom in our test against measurement. So it makes Cu₂O unstable against CuO and Cu, though the real one is stable."], "values": {"band_gap_eV": 3.25, "gap_type": "direct", "valence_top_at": "Γ", "conduction_bottom_at": "Γ", "least_direct_gap_eV": 3.25, "band_gap_with_spin_orbit_eV": 3.24}, "structure": {"cell": {"a": 4.409, "b": 8.398, "c": 4.785}, "sites": [["Na", "1a", 0, 0, 0], ["Na", "2g", 0, 0.2736, 0.4591], ["Na", "2h", 0.5, 0.2542, 0.9656], ["Cu", "1b", 0, 0.5, 0.9571], ["C", "1c", 0.5, 0, 0.5368], ["O", "1c", 0.5, 0, 0.8057], ["O", "2g", 0, 0.2873, 0.9562], ["O", "2h", 0.5, 0.1342, 0.4048]], "relaxed_in": "r²SCAN", "starting_structure": "a calculated one from the Materials Project"}, "ground_state": {"method": "r²SCAN", "program": "dft", "energy_above_hull_meV_per_atom": 27, "band_gap_eV": 1.87, "magnetic_order": "none"}, "notes_on_the_results": {"notes": ["The valence bands are as high at the zone-boundary point k = (0, 0.5, 0.5), to within 0.01 eV.", "The gap with spin–orbit coupling is HSE06's, less the 0.01 eV that the coupling takes from the gap in r²SCAN on this structure."]}, "run_times": {"this_property": ["HSE06 single point with band energies (12 atoms, 75 k-points, bands at 8 k-points): 32 s on 16 vCPUs (Intel Xeon).", "r²SCAN+SOC single point with band energies (12 atoms, 48 k-points, with a search for the band edges over many further k-points): 28 s on 16 vCPUs (Intel Xeon).", "Together these used 16 vCPU-minutes.", "Of these, the runs added for a study of the band edges with spin–orbit coupling (methods run: r²SCAN+SOC) used 7.5 vCPU-minutes.", "A calculation may also rest on runs that weren't added for it."]}}